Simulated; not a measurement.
{"formula": "CsTlPu2Cl8", "space_group": "P2/m", "property": "refractive index and optical absorption", "method": {"name": "r²SCAN+rVV10 by independent particles, moved to HSE06's gap, without excitons, local fields, phonons or spin–orbit coupling", "program": "dft", "known_error": "We have no test on magnets, and in our tests on 54 other crystals with direct gaps over 1.2 eV, it missed the refractive index measured below the gap by 3% on average."}, "notes": ["Spin–orbit coupling, which is left out, splits a partly filled f shell, and may change the gap and this spectrum markedly.", "The onsets share the error of HSE06's gap. We have no test on such magnets, and in our tests on four magnetic dioxides of actinides HSE06 missed the measured gap by 0.3 eV on average.", "The remaining notes are on the crystal's structure and ground state.", "A partly filled 5f shell has several states in r²SCAN, and a calculation can end in one that is up to 0.1 eV per atom above the lowest, with another gap and another ranking of the magnetic orders.", "r²SCAN puts the filled 5f levels of plutonium too high and the empty ones too low, so the real gap may be much wider than r²SCAN's, as it was by 1.5 to 2 eV in our tests of three dioxides.", "With spin–orbit coupling a gap in r²SCAN+rVV10 is usually too narrow, so it needn't be nearer the real one than the gap without.", "r²SCAN+rVV10 can choose the wrong magnetic order, or give one to a crystal that really has none."], "caution": "Some of these results are doubtful; see the notes after them.", "structure": {"cell": {"a": 5.941, "b": 8.58, "c": 7.98, "beta": 88.03}, "sites": [["Cs", "1a", 0, 0, 0], ["Tl", "1b", 0, 0.5, 0], ["Pu", "2l", 0.5, 0.2537, 0.5], ["Cl", "2m", 0.2474, 0, 0.6108], ["Cl", "2n", 0.2419, 0.5, 0.6228], ["Cl", "4o", 0.2951, 0.2647, 0.2092]], "relaxed_in": "r²SCAN+rVV10", "starting_structure": "a calculated one from the Alexandria database"}, "values": {"refractive_index_at_long_wavelengths": 1.69, "electronic_permittivity": 2.87, "refractive_index_at_589_nm": 1.72, "refractive_index_at_589_nm_by_polarisation": {"at 28° from a": 1.66, "along b": 1.73, "at 26° from c": 1.76}, "birefringence_at_long_wavelengths": 0.097, "birefringence_at_589_nm": 0.105, "abbe_number": 44, "onset_of_direct_absorption_at_1_per_μm_eV": 5.37, "onset_above_band_gap_eV": 1.76, "onset_of_direct_absorption_at_10_per_μm_eV": 5.88, "direct_absorption_at_589_nm_per_μm": 0, "efficiency_of_an_ideal_solar_cell_0.5_μm_thick_by_direct_absorption_percent": 0.1}, "ground_state": {"method": "r²SCAN+rVV10", "program": "dft", "energy_above_hull_meV_per_atom": 104, "magnetic_order": "antiferromagnetic"}, "notes_on_the_results": {"notes": ["Every transition is moved up by 2.51 eV, which makes the least direct gap 3.62 eV, as in HSE06. That is also its band gap, to within 0.02 eV.", "The transition across r²SCAN+rVV10's least direct gap, at Γ, is forbidden or nearly so: its Kane energy 2|p|²/m is under 0.01 eV. No transition at that point up to 3.0 eV higher has a mean Kane energy of 1 eV.", "Direct absorption that is under 1 per μm, but can still matter in a thick piece, begins at the least direct gap of 3.62 eV.", "Some polarisation reaches 1 per μm at 4.10 eV, but from 4.12 to 5.32 eV none does, and only at 5.52 eV do they all. The first polarisation lies at 29° from c and the last along b, 90° apart. In between, the strongest absorption falls back to 0.00 per μm, at 5.08 eV.", "Up to 11 eV, the mean ε₂, smoothed by 0.1 eV, has peaks of 1.7 at 6.6 eV and 4.5 at 9.1 eV.", "The shift exceeds the gap that it corrects, so the strength of the absorption near the edge is uncertain. Where that absorption is strong, the index is uncertain too, even at long wavelengths. In a magnet one shift for all transitions is crude, and those within an ion's own shell, which colour many such crystals, are missing. With Tl and Pu, spin–orbit coupling could lower the edge by anything from almost nothing to about 1.2 eV, and no value from this spectrum is corrected for that. If p, d or f levels of Tl and Pu form a band edge, spin–orbit coupling mixes them, which can brighten a weak or forbidden transition, though not one that parity forbids, and can shrink the spread between polarisations. r²SCAN+rVV10 misplaces the f levels of Pu, so the transitions from or to them are unreliable.", "A weaker band lies below the main absorption, and the onset at 1 per μm may be either's.", "The remaining notes are on the crystal's structure and ground state.", "The ground state's moments on plutonium are the spins alone, without the orbital moments that spin–orbit coupling brings. The real moments on plutonium, and their order, may be quite different, or they may vanish."]}, "run_times": {"this_property": ["HSE06 single point with band energies, 2 runs (12 atoms, 24 k-points, bands at 5 k-points, spin-polarised): 6.2 to 8.5 min each on 16 vCPUs (Intel Xeon).", "PBEsol+U single point, 2 runs (12 atoms, 8 k-points, spin-polarised): 22 to 37 s each on 4 vCPUs (Intel Xeon).", "PBEsol+U search for the lowest filling of the orbitals (12 atoms, 8 k-points, spin-polarised, light settings): 45 s on 4 vCPUs (Intel Xeon).", "r²SCAN+rVV10 single point with independent-particle optics, 2 runs (12 atoms, 112 k-points, spin-polarised): 2.6 min (1 k-point for the optics, 45 empty bands) and 13 min (94 empty bands, k·p interpolation between the k-points) on 16 vCPUs (Intel Xeon).", "Together these used 8.2 vCPU-hours."]}}